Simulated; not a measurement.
{"formula": "CuAlTeS", "space_group": "Cc", "property": "point defect", "of": {"defect": "Te vacancy"}, "method": {"name": "DD-RSH-CAM supercell at one k-point, with the atoms held where r²SCAN left them after a search in PBEsol, and corrected for its size", "program": "VASP 6.6.1, with our DFT code for the band gap and the permittivities, and pydefect 0.10.1 for the correction", "known_error": "Seven anion vacancies' levels were 0.2 eV from measured ones on average."}, "notes": ["Charges from +2 to −4 were calculated, in a supercell of 48 atoms whose images lie 10.5 Å apart. There, at one mean-value k-point, away from Γ, VASP relaxed 21 defect structures with PBEsol, and then, with r²SCAN, the best at each charge that the defect held. A relaxation stops, often at its first step in the second functional, once it is predicted to gain under 4 meV more in the first or 8 meV in the second, and that gain is counted. One that runs out of steps may have up to 50 meV left. The size correction (after Kumagai and Oba) uses a static permittivity of 9.3 to 9.8 by axis.", "The remaining notes are on the crystal's structure and ground state.", "r²SCAN puts Cu's and Ag's filled d levels too high, so such a compound's gap is typically 0.6 to 1.1 eV too narrow, and can close."], "caution": "Some of these results are doubtful; see the notes after them.", "structure": {"cell": {"a": 8.003, "b": 8.001, "c": 6.83, "beta": 124.73}, "sites": [["Cu", "4a", 0, 0.1511, 0], ["Al", "4a", 0.0449, 0.3941, 0.4986], ["Te", "4a", 0.148, 0.121, 0.7497], ["S", "4a", 0.15, 0.3788, 0.249]], "relaxed_in": "r²SCAN", "starting_structure": "a calculated one from the Open Quantum Materials Database"}, "values": {"host_band_gap_eV": 2.98, "stable_charges": null, "transition_levels": [{"charges": "+2/0", "above_valence_band_eV": 0.72, "below_conduction_band_eV": 2.26}, {"charges": "0/-1", "above_valence_band_eV": 2.1, "below_conduction_band_eV": 0.88}, {"charges": "-1/-2", "above_valence_band_eV": null, "below_conduction_band_eV": null}]}, "ground_state": {"method": "r²SCAN", "program": "our DFT code", "energy_above_hull_meV_per_atom": 45, "magnetic_order": "none"}, "notes_on_the_results": {"notes": ["VASP then ran DD-RSH-CAM on seven of the defect's structures and on the perfect cell, with the atoms held. Those are the states that were stable in r²SCAN or might become so, and the hybrid hasn't tested any other charge. The valence-band top is the perfect cell's highest level, moved by r²SCAN's step from its k-point to the true top, and the gap of 3.0 eV is DD-RSH-CAM's by our DFT code. These values leave out spin–orbit coupling, which narrows the ground state's gap by 0.02 eV. DD-RSH-CAM's share of exact exchange falls from 100% at short range to 13% at long range, which is the inverse of the crystal's electronic permittivity, and is half way between at 0.4 Å. In our tests DD-RSH-CAM gives Cu₂O its measured gap, but makes those of CuCl, CuBr and CuI 0.5 to 0.8 eV too wide.", "The study in r²SCAN has these doubts. The closed shell at a charge of −2 came out unstable beside a stable open one, from whose structure it wasn't started. So a lower form or spin of it may have been missed, and its energy and levels aren't settled. A charge more negative than −2 would be unusual for this defect, and isn't counted. Whether a charge more negative than −2 is stable isn't known, since that turns on an energy that this method can't give. The hybrid ran only on its structures, so a level beside a charge of −2 and −3 isn't settled here either.", "As the Fermi level rises through the gap, the defect's charge seems to go from +2 to 0, then −1, then −2, then −3, then −4. (+2/0) lies 0.72 eV above the valence-band top and 2.26 eV below the conduction-band bottom. It takes more than one electron at once (negative U), and there the charge +1 lies 0.78 eV higher. (0/−1) lies 2.10 eV above the valence-band top and 0.88 eV below the conduction-band bottom. (−1/−2) isn't settled, and came out 2.51 eV above the valence-band top and 0.47 eV below the conduction-band bottom. (−2/−3) isn't settled, and came out 2.53 eV above the valence-band top and 0.45 eV below the conduction-band bottom. (−3/−4) isn't settled, and came out 2.74 eV above the valence-band top and 0.24 eV below the conduction-band bottom.", "Counting from the valence-band top, the study from r²SCAN's energies, in HSE06's gap of 2.5 eV, has (+2/0) at 0.66 eV; (0/−1) at 1.22 eV; (−1/−3) at 2.09 eV; (−3/−4) at 2.35 eV. That puts (+2/0) 1.82 eV, (0/−1) 1.26 eV, (−1/−3) 0.39 eV and (−3/−4) 0.13 eV below HSE06's conduction-band bottom. Not all of that study's levels are settled.", "At a charge of +2, one Al atom nearby moves 1.1 Å away from the site, and then has 2 S at 2.25 Å, 1 Te at 2.59 Å and 1 Cu at 2.63 Å, while one other Al atom moves 1.1 Å away from the site. At a charge of 0, its 2 nearest Cu (at first 2.59 Å away) move about 0.45 Å outwards, and its 2 nearest Al (at first 2.61 Å away) move about 0.5 Å inwards. At a charge of −1, with one unpaired electron and 65% of the atoms' spin on two Cu, two Al and one Te, one Cu atom nearby moves 2.2 Å, into the empty site, and then has 1 Cu at 2.43 Å and 2 Al at 2.43 to 2.46 Å, while one other Cu atom moves 1.5 Å. At a charge of −2, one Cu atom nearby moves 1.5 Å, and then has 1 S at 2.32 Å, 1 Al at 2.34 Å, 1 Te at 2.60 Å and 1 Cu at 2.65 Å, while one other Cu atom moves 0.8 Å towards the site. At a charge of −3, with one unpaired electron and 62% of the atoms' spin on one Cu, two Al and one Te, one Cu atom nearby moves 2.4 Å, into the empty site, and then has 1 Cu at 2.31 Å and 3 Al at 2.37 to 2.56 Å.", "That near the conduction-band bottom, and at so high a charge, (−3/−4) may not lie in the gap at all, given the error of the correction for the cell's size. At a charge of −3 or −4 the defect has more electrons than its kind usually holds. The extra electrons may be trapped on the host's atoms beside it, and no run shows whether they would be lower if trapped far away.", "At a charge of −1 and −3 it has in effect become Cu on Te's site beside a vacancy of Cu. No barrier to that change was calculated, so a plain vacancy may persist, with other levels. Only the nearest neighbours are listed, so longer bonds may be left out."]}, "run_times": {"this_property": ["Our DFT code, r²SCAN DFPT permittivity and Born charges with their ground state (8 atoms, 80 k-points, 288-point k-mesh for the density and further k-points of its own for the field's response): 57 s on 16 vCPUs (AMD EPYC).", "Our DFT code, RPA@r²SCAN dielectric matrix at one q-point with its ground state (8 atoms, 4 k-points, 750 empty bands, 150 eV screening cutoff): 12 s on 16 vCPUs (AMD EPYC).", "Our DFT code, DD-RSH-CAM single point (8 atoms, 60 k-points): 34 s on 16 vCPUs (AMD EPYC 9R45).", "Our DFT code, DD-RSH-CAM's screened stand-in single point with band energies (8 atoms, 60 k-points, bands at 2 k-points): 93 s on 16 vCPUs (Intel Xeon).", "Our DFT code, r²SCAN single point (8 atoms, 60 k-points): 6 s on 4 vCPUs (AMD EPYC 9R45).", "Our DFT code, HSE06 single point with band energies (8 atoms, 60 k-points, bands at 2 k-points): 96 s on 16 vCPUs (Intel Xeon).", "Our DFT code, r²SCAN single point with band energies (8 atoms, 5×5×5 k-mesh, bands at 4 k-points): 8 s on 4 vCPUs (AMD EPYC 9R45).", "Our DFT code, r²SCAN DFPT Γ-point phonons, permittivity and Born charges with their ground state (8 atoms, 80 k-points, 288-point k-mesh for the density and further k-points of its own for the field's response): 86 s on 16 vCPUs (AMD EPYC).", "pydefect, finite-size charge corrections, 28 runs: 2 to 3 s each on 4 vCPUs (AMD EPYC), summing to 67 s.", "Its runs, timed or not, include those on the perfect crystal, and the semilocal search for the defect's structures."]}}